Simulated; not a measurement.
{"material": "amorphous Ti₀.₈B₀.₂O₁.₉ on GaN", "family": "amorphous insulators on GaN and silicon carbide", "design": {"channel": "GaN", "host": "Ti", "guest": "B", "share": 0.2, "nitrogen": 0}, "what": "one periodic stack of amorphous Ti₀.₈B₀.₂O₁.₉ and GaN(0001), with two interfaces", "formula": "Ga120Ti32B8H18N120O85", "method": "Quenched from the melt with the learned potential PET-MAD, and partly relaxed in r²SCAN with the channel's inner planes held. The barriers use this stack's line-up, HSE06 edges for the channel, and dielectric-dependent PBE0 edges for the vibrating glass. The channel is two mirrored halves, whose backs are capped with hydrogen and face each other across a gap.", "check_against_measurements": {"summary": "Barriers for holes were compared with 18 photoemission values from three groups, mostly of simple oxides on GaN. A change of insulator within one group's values was 0.63 eV off, against 1.03 eV for predicting no change, but among the metal oxides alone it was hardly better than predicting no change. Barriers for electrons failed the same check (1.6 eV off, no better than no change), and oxynitrides, the interface's own dipole and the other properties are unchecked.", "properties": {"barrier for holes": {"bar": "missed, with an error in a change of 0.63 eV, where 0.5 was allowed and predicting no change gives 1.03", "least_change_taken_as_resolved": "0.65 eV"}}, "failed": {"barrier for electrons": "an error in a change of 1.63 eV, against a bar of 0.50 and 1.60 for predicting no change"}}, "known_limit": "Against 12 measured cases on GaN and SiC, ten of this method's conduction edges were within about 0.8 eV, as often high as low. MgO's was about 3 eV too low, and that of an oxide of Al and Ti 1.5 eV too high. So a change in the barrier for electrons between insulators was no better than predicting none.", "caveats": ["By our own rule, a cell is partly crystallised if its cations' strongest Bragg peak is over half a perfect crystal's. Glassy ones have 0.15 to 0.4 of it, and some lie between.", "The hybrid's gaps of these glasses can miss those of real films by about 2 eV either way. Silica's is 9.9 eV against a measured 8.9 (Afanas'ev and Stesmans, 2000), and MgO's barriers on GaN are 2.3 eV for holes and 0.1 for electrons, against a measured 1.2 and 2.8 (Supardan and colleagues, 2019)."], "against_photoemission": "This very pair wasn't compared. In the check's TiO₂ on GaN, the insulator's conduction edge over the channel's valence edge is 0.53 eV above one group's measured value, and the barrier for holes is 0.34 eV above one group's measured value. This design may miss by another amount.", "quench_ps": 13.8, "partly_crystallised": false, "strongest_bragg_peak_of_the_cations": 0.246, "barriers_ev": {"electrons": 0.537, "holes": 1.536}, "r2scan_gap_at_one_k_point_ev": 2.339, "largest_force_left_ev_angstrom": 0.16, "structure_from_learned_potential": {"lattice_angstrom": [[9.567, 5.524, 0.0], [-9.567, 5.524, 0.0], [0.0, 0.0, 46.053]], "sites_fractional": [["Ga", 0.9936, 0.4963, 0.6103], ["Ga", 0.163, 0.8322, 0.6086], ["Ga", 0.0022, 0.9995, 0.6062], ["Ga", 0.1629, 0.3324, 0.6066], ["Ga", 0.3295, 0.6672, 0.6077], ["Ga", 0.3314, 0.1685, 0.6101], ["Ga", 0.496, 0.4998, 0.6083], ["Ga", 0.6624, 0.8311, 0.6085], ["Ga", 0.4959, 0.9984, 0.6107], ["Ga", 0.663, 0.329, 0.6107], ["Ga", 0.8326, 0.6675, 0.6087], ["Ga", 0.8308, 0.161, 0.611], ["N", 0.1603, 0.6632, 0.5954], ["N", 0.3307, 0.0011, 0.596], ["N", 0.1685, 0.1681, 0.5939], ["N", 0.3301, 0.5015, 0.5942], ["N", 0.4976, 0.8352, 0.595], ["N", 0.4992, 0.3338, 0.5957], ["N", 0.664, 0.6653, 0.5954], ["N", 0.8319, 0.9964, 0.5951], ["N", 0.665, 0.1628, 0.5964], ["N", 0.827, 0.4967, 0.5962], ["N", 0.9988, 0.8302, 0.5933], ["N", 0.9932, 0.3294, 0.5958], ["Ga", 0.1653, 0.6659, 0.553], ["Ga", 0.3332, 0.0005, 0.5533], ["Ga", 0.1679, 0.1669, 0.5522], ["Ga", 0.3333, 0.5005, 0.5523], ["Ga", 0.4999, 0.8343, 0.5528], ["Ga", 0.5001, 0.3332, 0.5532], ["Ga", 0.6666, 0.6666, 0.5529], ["Ga", 0.833, 0.9999, 0.5528], ["Ga", 0.6666, 0.166, 0.5537], ["Ga", 0.8322, 0.4992, 0.5535], ["Ga", 0.0001, 0.8326, 0.552], ["Ga", 0.9983, 0.3326, 0.5532], ["N", 0.0, 0.5, 0.539], ["N", 0.1667, 0.8333, 0.539], ["N", 0.0, 0.0, 0.539], ["N", 0.1667, 0.3333, 0.539], ["N", 0.3333, 0.6667, 0.539], ["N", 0.3333, 0.1667, 0.539], ["N", 0.5, 0.5, 0.539], ["N", 0.6667, 0.8333, 0.539], ["N", 0.5, 0.0, 0.539], ["N", 0.6667, 0.3333, 0.539], ["N", 0.8333, 0.6667, 0.539], ["N", 0.8333, 0.1667, 0.539], ["Ga", 0.0, 0.5, 0.4965], ["Ga", 0.1667, 0.8333, 0.4965], ["Ga", 0.0, 0.0, 0.4965], ["Ga", 0.1667, 0.3333, 0.4965], ["Ga", 0.3333, 0.6667, 0.4965], ["Ga", 0.3333, 0.1667, 0.4965], ["Ga", 0.5, 0.5, 0.4965], ["Ga", 0.6667, 0.8333, 0.4965], ["Ga", 0.5, 0.0, 0.4965], ["Ga", 0.6667, 0.3333, 0.4965], ["Ga", 0.8333, 0.6667, 0.4965], ["Ga", 0.8333, 0.1667, 0.4965], ["N", 0.1667, 0.6667, 0.4826], ["N", 0.3333, 1.0, 0.4826], ["N", 0.1667, 0.1667, 0.4826], ["N", 0.3333, 0.5, 0.4826], ["N", 0.5, 0.8333, 0.4826], ["N", 0.5, 0.3333, 0.4826], ["N", 0.6667, 0.6667, 0.4826], ["N", 0.8333, 1.0, 0.4826], ["N", 0.6667, 0.1667, 0.4826], ["N", 0.8333, 0.5, 0.4826], ["N", 0.0, 0.8333, 0.4826], ["N", 1.0, 0.3333, 0.4826], ["Ga", 0.1667, 0.6667, 0.4401], ["Ga", 0.3333, 1.0, 0.4401], ["Ga", 0.1667, 0.1667, 0.4401], ["Ga", 0.3333, 0.5, 0.4401], ["Ga", 0.5, 0.8333, 0.4401], ["Ga", 0.5, 0.3333, 0.4401], ["Ga", 0.6667, 0.6667, 0.4401], ["Ga", 0.8333, 1.0, 0.4401], ["Ga", 0.6667, 0.1667, 0.4401], ["Ga", 0.8333, 0.5, 0.4401], ["Ga", 0.0, 0.8333, 0.4401], ["Ga", 1.0, 0.3333, 0.4401], ["N", 0.0, 0.5, 0.4262], ["N", 0.1667, 0.8333, 0.4262], ["N", 0.0, 0.0, 0.4262], ["N", 0.1667, 0.3333, 0.4262], ["N", 0.3333, 0.6667, 0.4262], ["N", 0.3333, 0.1667, 0.4262], ["N", 0.5, 0.5, 0.4262], ["N", 0.6667, 0.8333, 0.4262], ["N", 0.5, 0.0, 0.4262], ["N", 0.6667, 0.3333, 0.4262], ["N", 0.8333, 0.6667, 0.4262], ["N", 0.8333, 0.1667, 0.4262], ["Ga", 0.0, 0.5, 0.3837], ["Ga", 0.1667, 0.8333, 0.3837], ["Ga", 0.0, 0.0, 0.3837], ["Ga", 0.1667, 0.3333, 0.3837], ["Ga", 0.3333, 0.6667, 0.3837], ["Ga", 0.3333, 0.1667, 0.3837], ["Ga", 0.5, 0.5, 0.3837], ["Ga", 0.6667, 0.8333, 0.3837], ["Ga", 0.5, 0.0, 0.3837], ["Ga", 0.6667, 0.3333, 0.3837], ["Ga", 0.8333, 0.6667, 0.3837], ["Ga", 0.8333, 0.1667, 0.3837], ["N", 0.1667, 0.6667, 0.3698], ["N", 0.3333, 1.0, 0.3698], ["N", 0.1667, 0.1667, 0.3698], ["N", 0.3333, 0.5, 0.3698], ["N", 0.5, 0.8333, 0.3698], ["N", 0.5, 0.3333, 0.3698], ["N", 0.6667, 0.6667, 0.3698], ["N", 0.8333, 1.0, 0.3698], ["N", 0.6667, 0.1667, 0.3698], ["N", 0.8333, 0.5, 0.3698], ["N", 0.0, 0.8333, 0.3698], ["N", 1.0, 0.3333, 0.3698], ["H", 0.3333, 1.0, 0.3476], ["H", 0.1667, 0.1667, 0.3476], ["H", 0.3333, 0.5, 0.3476], ["H", 0.5, 0.8333, 0.3476], ["H", 0.6667, 0.6667, 0.3476], ["H", 0.6667, 0.1667, 0.3476], ["H", 0.8333, 0.5, 0.3476], ["H", 0.0, 0.8333, 0.3476], ["H", 1.0, 0.3333, 0.3476], ["Ga", 0.9978, 0.4993, 0.0004], ["Ga", 0.1689, 0.8354, 0.9987], ["Ga", 0.0003, 0.0022, 0.9986], ["Ga", 0.164, 0.3324, 0.9994], ["Ga", 0.3328, 0.6665, 0.0], ["Ga", 0.3304, 0.1688, 0.9988], ["Ga", 0.5007, 0.503, 0.0001], ["Ga", 0.6682, 0.8339, 0.0011], ["Ga", 0.5024, 0.0005, 0.0023], ["Ga", 0.6671, 0.3332, 0.001], ["Ga", 0.8313, 0.664, 0.0013], ["Ga", 0.8332, 0.1654, 0.0011], ["N", 0.1645, 0.6666, 0.0137], ["N", 0.3344, 0.0044, 0.0137], ["N", 0.1644, 0.167, 0.0141], ["N", 0.3305, 0.4986, 0.0134], ["N", 0.5007, 0.8317, 0.0149], ["N", 0.4991, 0.3342, 0.0129], ["N", 0.6674, 0.6673, 0.0151], ["N", 0.8352, 0.0006, 0.0145], ["N", 0.6679, 0.1673, 0.015], ["N", 0.8328, 0.4987, 0.0152], ["N", 0.0009, 0.8348, 0.0123], ["N", 0.9991, 0.3335, 0.014], ["Ga", 0.1663, 0.6669, 0.056], ["Ga", 0.3331, 0.0009, 0.056], ["Ga", 0.1662, 0.1667, 0.056], ["Ga", 0.3327, 0.4997, 0.0559], ["Ga", 0.5002, 0.8327, 0.0567], ["Ga", 0.4996, 0.3333, 0.0558], ["Ga", 0.6668, 0.6667, 0.0568], ["Ga", 0.8341, 0.0001, 0.0565], ["Ga", 0.6672, 0.1669, 0.0569], ["Ga", 0.8335, 0.4997, 0.0568], ["Ga", 0.0006, 0.8341, 0.0555], ["Ga", 0.0002, 0.3335, 0.0563], ["N", 0.0, 0.5, 0.0703], ["N", 0.1667, 0.8333, 0.0703], ["N", 0.0, 0.0, 0.0703], ["N", 0.1667, 0.3333, 0.0703], ["N", 0.3333, 0.6667, 0.0703], ["N", 0.3333, 0.1667, 0.0703], ["N", 0.5, 0.5, 0.0703], ["N", 0.6667, 0.8333, 0.0703], ["N", 0.5, 0.0, 0.0703], ["N", 0.6667, 0.3333, 0.0703], ["N", 0.8333, 0.6667, 0.0703], ["N", 0.8333, 0.1667, 0.0703], ["Ga", 0.0, 0.5, 0.1128], ["Ga", 0.1667, 0.8333, 0.1128], ["Ga", 0.0, 0.0, 0.1128], ["Ga", 0.1667, 0.3333, 0.1128], ["Ga", 0.3333, 0.6667, 0.1128], ["Ga", 0.3333, 0.1667, 0.1128], ["Ga", 0.5, 0.5, 0.1128], ["Ga", 0.6667, 0.8333, 0.1128], ["Ga", 0.5, 0.0, 0.1128], ["Ga", 0.6667, 0.3333, 0.1128], ["Ga", 0.8333, 0.6667, 0.1128], ["Ga", 0.8333, 0.1667, 0.1128], ["N", 0.1667, 0.6667, 0.1267], ["N", 0.3333, 1.0, 0.1267], ["N", 0.1667, 0.1667, 0.1267], ["N", 0.3333, 0.5, 0.1267], ["N", 0.5, 0.8333, 0.1267], ["N", 0.5, 0.3333, 0.1267], ["N", 0.6667, 0.6667, 0.1267], ["N", 0.8333, 1.0, 0.1267], ["N", 0.6667, 0.1667, 0.1267], ["N", 0.8333, 0.5, 0.1267], ["N", 0.0, 0.8333, 0.1267], ["N", 1.0, 0.3333, 0.1267], ["Ga", 0.1667, 0.6667, 0.1692], ["Ga", 0.3333, 1.0, 0.1692], ["Ga", 0.1667, 0.1667, 0.1692], ["Ga", 0.3333, 0.5, 0.1692], ["Ga", 0.5, 0.8333, 0.1692], ["Ga", 0.5, 0.3333, 0.1692], ["Ga", 0.6667, 0.6667, 0.1692], ["Ga", 0.8333, 1.0, 0.1692], ["Ga", 0.6667, 0.1667, 0.1692], ["Ga", 0.8333, 0.5, 0.1692], ["Ga", 0.0, 0.8333, 0.1692], ["Ga", 1.0, 0.3333, 0.1692], ["N", 0.0, 0.5, 0.1831], ["N", 0.1667, 0.8333, 0.1831], ["N", 0.0, 0.0, 0.1831], ["N", 0.1667, 0.3333, 0.1831], ["N", 0.3333, 0.6667, 0.1831], ["N", 0.3333, 0.1667, 0.1831], ["N", 0.5, 0.5, 0.1831], ["N", 0.6667, 0.8333, 0.1831], ["N", 0.5, 0.0, 0.1831], ["N", 0.6667, 0.3333, 0.1831], ["N", 0.8333, 0.6667, 0.1831], ["N", 0.8333, 0.1667, 0.1831], ["Ga", 0.0, 0.5, 0.2256], ["Ga", 0.1667, 0.8333, 0.2256], ["Ga", 0.0, 0.0, 0.2256], ["Ga", 0.1667, 0.3333, 0.2256], ["Ga", 0.3333, 0.6667, 0.2256], ["Ga", 0.3333, 0.1667, 0.2256], ["Ga", 0.5, 0.5, 0.2256], ["Ga", 0.6667, 0.8333, 0.2256], ["Ga", 0.5, 0.0, 0.2256], ["Ga", 0.6667, 0.3333, 0.2256], ["Ga", 0.8333, 0.6667, 0.2256], ["Ga", 0.8333, 0.1667, 0.2256], ["N", 0.1667, 0.6667, 0.2395], ["N", 0.3333, 1.0, 0.2395], ["N", 0.1667, 0.1667, 0.2395], ["N", 0.3333, 0.5, 0.2395], ["N", 0.5, 0.8333, 0.2395], ["N", 0.5, 0.3333, 0.2395], ["N", 0.6667, 0.6667, 0.2395], ["N", 0.8333, 1.0, 0.2395], ["N", 0.6667, 0.1667, 0.2395], ["N", 0.8333, 0.5, 0.2395], ["N", 0.0, 0.8333, 0.2395], ["N", 1.0, 0.3333, 0.2395], ["H", 0.3333, 1.0, 0.2616], ["H", 0.1667, 0.1667, 0.2616], ["H", 0.3333, 0.5, 0.2616], ["H", 0.5, 0.8333, 0.2616], ["H", 0.6667, 0.6667, 0.2616], ["H", 0.6667, 0.1667, 0.2616], ["H", 0.8333, 0.5, 0.2616], ["H", 0.0, 0.8333, 0.2616], ["H", 1.0, 0.3333, 0.2616], ["O", 0.1523, 0.6566, 0.6921], ["O", 0.9659, 0.4745, 0.6495], ["O", 0.4069, 0.0116, 0.7561], ["O", 0.4102, 0.1753, 0.821], ["O", 0.8216, 0.3164, 0.9188], ["Ti", 0.2171, 0.4089, 0.7711], ["O", 0.4619, 0.9945, 0.651], ["O", 0.0442, 0.9946, 0.6443], ["O", 0.2219, 0.0509, 0.9017], ["O", 0.2435, 0.9468, 0.8606], ["O", 0.878, 0.5814, 0.705], ["B", 0.8192, 0.3868, 0.8509], ["O", 0.4653, 0.5032, 0.6479], ["O", 0.7244, 0.6584, 0.8645], ["Ti", 0.2927, 0.8046, 0.674], ["O", 0.4923, 0.6936, 0.8039], ["Ti", 0.4912, 0.1575, 0.6703], ["Ti", 0.4566, 0.6437, 0.6717], ["Ti", 0.4128, 0.089, 0.8875], ["O", 0.8129, 0.6215, 0.9623], ["Ti", 0.978, 0.5066, 0.6872], ["O", 0.4311, 0.7867, 0.6977], ["O", 0.5563, 0.485, 0.8239], ["O", 0.4944, 0.2616, 0.8724], ["O", 0.816, 0.1125, 0.65], ["O", 0.2059, 0.5827, 0.778], ["O", 0.1704, 0.3182, 0.646], ["O", 0.5582, 0.0742, 0.7955], ["Ti", 0.225, 0.8168, 0.8321], ["Ti", 0.8859, 0.318, 0.7476], ["O", 0.9527, 0.4103, 0.8537], ["O", 0.6363, 0.8193, 0.6489], ["Ti", 0.8446, 0.0008, 0.9354], ["Ti", 0.3529, 0.8484, 0.9446], ["O", 0.2743, 0.3213, 0.9069], ["O", 0.6913, 0.0096, 0.9134], ["Ti", 0.8381, 0.5054, 0.9386], ["O", 0.0606, 0.7772, 0.818], ["O", 0.4272, 0.3518, 0.7123], ["B", 0.4348, 0.9805, 0.783], ["O", 0.3114, 0.9542, 0.6989], ["O", 0.1997, 0.1974, 0.6973], ["O", 0.6614, 0.5682, 0.744], ["Ti", 0.6307, 0.6739, 0.9371], ["Ti", 0.0708, 0.106, 0.7626], ["O", 0.0031, 0.0282, 0.9582], ["O", 0.2343, 0.2833, 0.7452], ["O", 0.6753, 0.5374, 0.9137], ["O", 0.0124, 0.8764, 0.876], ["O", 0.2176, 0.4117, 0.8647], ["Ti", 0.6106, 0.6806, 0.8343], ["Ti", 0.3025, 0.3339, 0.6683], ["B", 0.3145, 0.4052, 0.8828], ["Ti", 0.9374, 0.8232, 0.7993], ["O", 0.5171, 0.9985, 0.9623], ["Ti", 0.5592, 0.153, 0.831], ["O", 0.2084, 0.6735, 0.8518], ["O", 0.1839, 0.0355, 0.7543], ["O", 0.5148, 0.5483, 0.9617], ["B", 0.1222, 0.6229, 0.7622], ["O", 0.0469, 0.8841, 0.7094], ["O", 0.3297, 0.496, 0.6919], ["B", 0.2868, 0.2716, 0.719], ["O", 0.6804, 0.319, 0.9611], ["O", 0.135, 0.3218, 0.959], ["B", 0.5387, 0.8665, 0.717], ["O", 0.5302, 0.7219, 0.9137], ["O", 0.2978, 0.193, 0.9601], ["O", 0.876, 0.9106, 0.6882], ["B", 0.9563, 0.9362, 0.7126], ["Ti", 0.5491, 0.8671, 0.8915], ["Ti", 0.1757, 0.1951, 0.9357], ["O", 0.5233, 0.8388, 0.7464], ["O", 0.9723, 0.4762, 0.9601], ["Ti", 0.8303, 0.5748, 0.7427], ["O", 0.4515, 0.487, 0.8757], ["Ti", 0.5085, 0.5388, 0.7256], ["O", 0.5515, 0.1942, 0.7089], ["O", 0.3385, 0.6922, 0.6476], ["O", 0.5813, 0.8017, 0.8572], ["Ti", 0.4398, 0.3315, 0.8024], ["O", 0.7491, 0.3842, 0.75], ["O", 0.5923, 0.6765, 0.6995], ["O", 0.917, 0.7386, 0.7654], ["O", 0.3849, 0.8651, 0.9046], ["O", 0.1577, 0.8244, 0.6495], ["O", 0.8173, 0.8311, 0.9165], ["O", 0.1833, 0.7524, 0.7502], ["O", 0.391, 0.5566, 0.7534], ["Ti", 0.2202, 0.918, 0.7333], ["O", 0.5159, 0.0323, 0.861], ["Ti", 0.9924, 0.3336, 0.9338], ["O", 0.7253, 0.1578, 0.7494], ["Ti", 0.5829, 0.2048, 0.7472], ["O", 0.9423, 0.0048, 0.7355], ["O", 0.3503, 0.8542, 0.7977], ["Ti", 0.1203, 0.4991, 0.8706], ["O", 0.8239, 0.1514, 0.9604], ["O", 0.7672, 0.7725, 0.8134], ["O", 0.5017, 0.2953, 0.7695], ["O", 0.7367, 0.2931, 0.83], ["O", 0.3394, 0.6979, 0.961], ["B", 0.1511, 0.9575, 0.8802], ["Ti", 0.67, 0.17, 0.939], ["O", 0.2718, 0.3431, 0.7996], ["Ti", 0.7491, 0.9646, 0.6729], ["O", 0.3599, 0.2015, 0.6512], ["Ti", 0.4111, 0.7195, 0.775], ["O", 0.0094, 0.0127, 0.796], ["O", 0.7673, 0.4508, 0.8672], ["O", 0.1019, 0.4736, 0.9094], ["O", 0.6582, 0.9721, 0.705], ["O", 0.863, 0.7039, 0.6478], ["O", 0.6333, 0.2839, 0.65], ["O", 0.2086, 0.8573, 0.9596], ["O", 0.7051, 0.8419, 0.9617], ["O", 0.5184, 0.1419, 0.9187], ["Ti", 0.6068, 0.4612, 0.877], ["O", 0.9415, 0.3549, 0.7104], ["Ti", 0.0024, 0.8475, 0.6654], ["Ti", 0.8633, 0.7268, 0.8928], ["O", 0.9865, 0.529, 0.759], ["O", 0.9831, 0.1677, 0.917], ["O", 0.9429, 0.6351, 0.911], ["O", 0.026, 0.2828, 0.7669]]}, "structure_after_r2scan": {"lattice_angstrom": [[9.567, 5.524, 0.0], [-9.567, 5.524, 0.0], [0.0, 0.0, 46.053]], "sites_fractional": [["Ga", 0.9981, 0.5001, 0.6102], ["Ga", 0.1655, 0.836, 0.6095], ["Ga", 0.9989, 0.9995, 0.6077], ["Ga", 0.1639, 0.3331, 0.6067], ["Ga", 0.3325, 0.6713, 0.6078], ["Ga", 0.3352, 0.1715, 0.6106], ["Ga", 0.4979, 0.5026, 0.6088], ["Ga", 0.6654, 0.8341, 0.6083], ["Ga", 0.4997, 0.0027, 0.6099], ["Ga", 0.6656, 0.3321, 0.61], ["Ga", 0.834, 0.6675, 0.6088], ["Ga", 0.8334, 0.1639, 0.61], ["N", 0.1637, 0.6682, 0.5956], ["N", 0.3328, 0.0037, 0.596], ["N", 0.1679, 0.1656, 0.595], ["N", 0.3313, 0.5034, 0.5946], ["N", 0.5009, 0.838, 0.5948], ["N", 0.5007, 0.3368, 0.5957], ["N", 0.6663, 0.6669, 0.5956], ["N", 0.8327, 0.9987, 0.5943], ["N", 0.6677, 0.1664, 0.5959], ["N", 0.831, 0.4988, 0.596], ["N", 0.0004, 0.8333, 0.5944], ["N", 0.9964, 0.3331, 0.5955], ["Ga", 0.1658, 0.6668, 0.5531], ["Ga", 0.3332, 0.0007, 0.5534], ["Ga", 0.1674, 0.1659, 0.5527], ["Ga", 0.3334, 0.5008, 0.5525], ["Ga", 0.5005, 0.8347, 0.5527], ["Ga", 0.5002, 0.3336, 0.5533], ["Ga", 0.6669, 0.6667, 0.553], ["Ga", 0.8332, 0.0001, 0.5526], ["Ga", 0.6669, 0.1664, 0.5534], ["Ga", 0.8328, 0.4995, 0.5534], ["Ga", 0.0003, 0.8333, 0.5526], ["Ga", 0.9987, 0.3332, 0.553], ["N", 0.0, 0.5, 0.539], ["N", 0.1667, 0.8333, 0.539], ["N", 0.0, 0.0, 0.539], ["N", 0.1667, 0.3333, 0.539], ["N", 0.3333, 0.6667, 0.539], ["N", 0.3333, 0.1667, 0.539], ["N", 0.5, 0.5, 0.539], ["N", 0.6667, 0.8333, 0.539], ["N", 0.5, 0.0, 0.539], ["N", 0.6667, 0.3333, 0.539], ["N", 0.8333, 0.6667, 0.539], ["N", 0.8333, 0.1667, 0.539], ["Ga", 0.0, 0.5, 0.4965], ["Ga", 0.1667, 0.8333, 0.4965], ["Ga", 0.0, 0.0, 0.4965], ["Ga", 0.1667, 0.3333, 0.4965], ["Ga", 0.3333, 0.6667, 0.4965], ["Ga", 0.3333, 0.1667, 0.4965], ["Ga", 0.5, 0.5, 0.4965], ["Ga", 0.6667, 0.8333, 0.4965], ["Ga", 0.5, 0.0, 0.4965], ["Ga", 0.6667, 0.3333, 0.4965], ["Ga", 0.8333, 0.6667, 0.4965], ["Ga", 0.8333, 0.1667, 0.4965], ["N", 0.1667, 0.6667, 0.4826], ["N", 0.3333, 1.0, 0.4826], ["N", 0.1667, 0.1667, 0.4826], ["N", 0.3333, 0.5, 0.4826], ["N", 0.5, 0.8333, 0.4826], ["N", 0.5, 0.3333, 0.4826], ["N", 0.6667, 0.6667, 0.4826], ["N", 0.8333, 1.0, 0.4826], ["N", 0.6667, 0.1667, 0.4826], ["N", 0.8333, 0.5, 0.4826], ["N", 0.0, 0.8333, 0.4826], ["N", 1.0, 0.3333, 0.4826], ["Ga", 0.1667, 0.6667, 0.4401], ["Ga", 0.3333, 1.0, 0.4401], ["Ga", 0.1667, 0.1667, 0.4401], ["Ga", 0.3333, 0.5, 0.4401], ["Ga", 0.5, 0.8333, 0.4401], ["Ga", 0.5, 0.3333, 0.4401], ["Ga", 0.6667, 0.6667, 0.4401], ["Ga", 0.8333, 1.0, 0.4401], ["Ga", 0.6667, 0.1667, 0.4401], ["Ga", 0.8333, 0.5, 0.4401], ["Ga", 0.0, 0.8333, 0.4401], ["Ga", 1.0, 0.3333, 0.4401], ["N", 0.0, 0.5, 0.4262], ["N", 0.1667, 0.8333, 0.4262], ["N", 0.0, 0.0, 0.4262], ["N", 0.1667, 0.3333, 0.4262], ["N", 0.3333, 0.6667, 0.4262], ["N", 0.3333, 0.1667, 0.4262], ["N", 0.5, 0.5, 0.4262], ["N", 0.6667, 0.8333, 0.4262], ["N", 0.5, 0.0, 0.4262], ["N", 0.6667, 0.3333, 0.4262], ["N", 0.8333, 0.6667, 0.4262], ["N", 0.8333, 0.1667, 0.4262], ["Ga", 0.0, 0.5, 0.3837], ["Ga", 0.1667, 0.8333, 0.3837], ["Ga", 0.0, 0.0, 0.3837], ["Ga", 0.1667, 0.3333, 0.3837], ["Ga", 0.3333, 0.6667, 0.3837], ["Ga", 0.3333, 0.1667, 0.3837], ["Ga", 0.5, 0.5, 0.3837], ["Ga", 0.6667, 0.8333, 0.3837], ["Ga", 0.5, 0.0, 0.3837], ["Ga", 0.6667, 0.3333, 0.3837], ["Ga", 0.8333, 0.6667, 0.3837], ["Ga", 0.8333, 0.1667, 0.3837], ["N", 0.1667, 0.6667, 0.3698], ["N", 0.3333, 1.0, 0.3698], ["N", 0.1667, 0.1667, 0.3698], ["N", 0.3333, 0.5, 0.3698], ["N", 0.5, 0.8333, 0.3698], ["N", 0.5, 0.3333, 0.3698], ["N", 0.6667, 0.6667, 0.3698], ["N", 0.8333, 1.0, 0.3698], ["N", 0.6667, 0.1667, 0.3698], ["N", 0.8333, 0.5, 0.3698], ["N", 0.0, 0.8333, 0.3698], ["N", 1.0, 0.3333, 0.3698], ["H", 0.3333, 1.0, 0.3476], ["H", 0.1667, 0.1667, 0.3476], ["H", 0.3333, 0.5, 0.3476], ["H", 0.5, 0.8333, 0.3476], ["H", 0.6667, 0.6667, 0.3476], ["H", 0.6667, 0.1667, 0.3476], ["H", 0.8333, 0.5, 0.3476], ["H", 0.0, 0.8333, 0.3476], ["H", 1.0, 0.3333, 0.3476], ["Ga", 0.9987, 0.4973, 0.0002], ["Ga", 0.172, 0.8342, 0.9974], ["Ga", 0.0023, 0.0015, 0.999], ["Ga", 0.164, 0.3316, 0.9998], ["Ga", 0.3355, 0.6666, 0.0004], ["Ga", 0.331, 0.1685, 0.9991], ["Ga", 0.5014, 0.5007, 0.0008], ["Ga", 0.6704, 0.8327, 0.001], ["Ga", 0.5035, 0.9999, 0.0021], ["Ga", 0.6666, 0.3306, 0.0007], ["Ga", 0.8321, 0.6618, 0.0008], ["Ga", 0.8337, 0.1645, 0.0009], ["N", 0.166, 0.6655, 0.0132], ["N", 0.3351, 0.003, 0.0132], ["N", 0.1656, 0.1669, 0.0144], ["N", 0.332, 0.4979, 0.0134], ["N", 0.5036, 0.8324, 0.0148], ["N", 0.5003, 0.3324, 0.0133], ["N", 0.6689, 0.6661, 0.0151], ["N", 0.8365, 0.0002, 0.0143], ["N", 0.6689, 0.1664, 0.015], ["N", 0.8329, 0.4965, 0.0147], ["N", 0.0028, 0.8326, 0.0117], ["N", 0.9991, 0.3321, 0.0142], ["Ga", 0.1664, 0.6668, 0.0558], ["Ga", 0.333, 0.0006, 0.0558], ["Ga", 0.1664, 0.1668, 0.0563], ["Ga", 0.3328, 0.4995, 0.0561], ["Ga", 0.5008, 0.8331, 0.0567], ["Ga", 0.4998, 0.3329, 0.056], ["Ga", 0.6671, 0.6668, 0.0568], ["Ga", 0.8341, 0.0002, 0.0564], ["Ga", 0.6673, 0.1669, 0.0569], ["Ga", 0.8333, 0.4994, 0.0566], ["Ga", 0.0009, 0.8336, 0.0553], ["Ga", 0.0, 0.3333, 0.0564], ["N", 0.0, 0.5, 0.0703], ["N", 0.1667, 0.8333, 0.0703], ["N", 0.0, 0.0, 0.0703], ["N", 0.1667, 0.3333, 0.0703], ["N", 0.3333, 0.6667, 0.0703], ["N", 0.3333, 0.1667, 0.0703], ["N", 0.5, 0.5, 0.0703], ["N", 0.6667, 0.8333, 0.0703], ["N", 0.5, 0.0, 0.0703], ["N", 0.6667, 0.3333, 0.0703], ["N", 0.8333, 0.6667, 0.0703], ["N", 0.8333, 0.1667, 0.0703], ["Ga", 0.0, 0.5, 0.1128], ["Ga", 0.1667, 0.8333, 0.1128], ["Ga", 0.0, 0.0, 0.1128], ["Ga", 0.1667, 0.3333, 0.1128], ["Ga", 0.3333, 0.6667, 0.1128], ["Ga", 0.3333, 0.1667, 0.1128], ["Ga", 0.5, 0.5, 0.1128], ["Ga", 0.6667, 0.8333, 0.1128], ["Ga", 0.5, 0.0, 0.1128], ["Ga", 0.6667, 0.3333, 0.1128], ["Ga", 0.8333, 0.6667, 0.1128], ["Ga", 0.8333, 0.1667, 0.1128], ["N", 0.1667, 0.6667, 0.1267], ["N", 0.3333, 1.0, 0.1267], ["N", 0.1667, 0.1667, 0.1267], ["N", 0.3333, 0.5, 0.1267], ["N", 0.5, 0.8333, 0.1267], ["N", 0.5, 0.3333, 0.1267], ["N", 0.6667, 0.6667, 0.1267], ["N", 0.8333, 1.0, 0.1267], ["N", 0.6667, 0.1667, 0.1267], ["N", 0.8333, 0.5, 0.1267], ["N", 0.0, 0.8333, 0.1267], ["N", 1.0, 0.3333, 0.1267], ["Ga", 0.1667, 0.6667, 0.1692], ["Ga", 0.3333, 1.0, 0.1692], ["Ga", 0.1667, 0.1667, 0.1692], ["Ga", 0.3333, 0.5, 0.1692], ["Ga", 0.5, 0.8333, 0.1692], ["Ga", 0.5, 0.3333, 0.1692], ["Ga", 0.6667, 0.6667, 0.1692], ["Ga", 0.8333, 1.0, 0.1692], ["Ga", 0.6667, 0.1667, 0.1692], ["Ga", 0.8333, 0.5, 0.1692], ["Ga", 0.0, 0.8333, 0.1692], ["Ga", 1.0, 0.3333, 0.1692], ["N", 0.0, 0.5, 0.1831], ["N", 0.1667, 0.8333, 0.1831], ["N", 0.0, 0.0, 0.1831], ["N", 0.1667, 0.3333, 0.1831], ["N", 0.3333, 0.6667, 0.1831], ["N", 0.3333, 0.1667, 0.1831], ["N", 0.5, 0.5, 0.1831], ["N", 0.6667, 0.8333, 0.1831], ["N", 0.5, 0.0, 0.1831], ["N", 0.6667, 0.3333, 0.1831], ["N", 0.8333, 0.6667, 0.1831], ["N", 0.8333, 0.1667, 0.1831], ["Ga", 0.0, 0.5, 0.2256], ["Ga", 0.1667, 0.8333, 0.2256], ["Ga", 0.0, 0.0, 0.2256], ["Ga", 0.1667, 0.3333, 0.2256], ["Ga", 0.3333, 0.6667, 0.2256], ["Ga", 0.3333, 0.1667, 0.2256], ["Ga", 0.5, 0.5, 0.2256], ["Ga", 0.6667, 0.8333, 0.2256], ["Ga", 0.5, 0.0, 0.2256], ["Ga", 0.6667, 0.3333, 0.2256], ["Ga", 0.8333, 0.6667, 0.2256], ["Ga", 0.8333, 0.1667, 0.2256], ["N", 0.1667, 0.6667, 0.2395], ["N", 0.3333, 1.0, 0.2395], ["N", 0.1667, 0.1667, 0.2395], ["N", 0.3333, 0.5, 0.2395], ["N", 0.5, 0.8333, 0.2395], ["N", 0.5, 0.3333, 0.2395], ["N", 0.6667, 0.6667, 0.2395], ["N", 0.8333, 1.0, 0.2395], ["N", 0.6667, 0.1667, 0.2395], ["N", 0.8333, 0.5, 0.2395], ["N", 0.0, 0.8333, 0.2395], ["N", 1.0, 0.3333, 0.2395], ["H", 0.3333, 1.0, 0.2616], ["H", 0.1667, 0.1667, 0.2616], ["H", 0.3333, 0.5, 0.2616], ["H", 0.5, 0.8333, 0.2616], ["H", 0.6667, 0.6667, 0.2616], ["H", 0.6667, 0.1667, 0.2616], ["H", 0.8333, 0.5, 0.2616], ["H", 0.0, 0.8333, 0.2616], ["H", 1.0, 0.3333, 0.2616], ["O", 0.1838, 0.6895, 0.6928], ["O", 0.9939, 0.4979, 0.6498], ["O", 0.447, 0.054, 0.754], ["O", 0.4461, 0.2385, 0.8193], ["O", 0.8223, 0.3157, 0.9182], ["Ti", 0.2498, 0.448, 0.771], ["O", 0.4708, 0.0105, 0.6499], ["O", 0.9783, 0.9715, 0.6475], ["O", 0.2389, 0.0863, 0.9012], ["O", 0.2651, 0.9479, 0.869], ["O", 0.918, 0.6171, 0.7042], ["B", 0.8666, 0.4446, 0.8499], ["O", 0.468, 0.5105, 0.6484], ["O", 0.7304, 0.6858, 0.8686], ["Ti", 0.3198, 0.8357, 0.6732], ["O", 0.577, 0.7547, 0.799], ["Ti", 0.5006, 0.1739, 0.6706], ["Ti", 0.4571, 0.65, 0.6725], ["Ti", 0.4299, 0.1183, 0.8842], ["O", 0.8075, 0.6158, 0.9615], ["Ti", 0.0136, 0.5359, 0.6872], ["O", 0.4608, 0.8149, 0.6955], ["O", 0.5985, 0.5325, 0.8253], ["O", 0.5661, 0.2863, 0.8691], ["O", 0.8314, 0.1219, 0.6486], ["O", 0.2568, 0.6281, 0.777], ["O", 0.1664, 0.3089, 0.6457], ["O", 0.5944, 0.1419, 0.7929], ["Ti", 0.3088, 0.8736, 0.8345], ["Ti", 0.9201, 0.35, 0.7469], ["O", 0.0004, 0.467, 0.8524], ["O", 0.6564, 0.8261, 0.6488], ["Ti", 0.8476, 0.9853, 0.9353], ["Ti", 0.3644, 0.844, 0.9435], ["O", 0.2661, 0.3372, 0.9101], ["O", 0.6984, 0.9886, 0.9143], ["Ti", 0.8453, 0.5026, 0.9369], ["O", 0.1578, 0.8618, 0.8169], ["O", 0.4464, 0.3826, 0.7103], ["B", 0.4828, 0.0274, 0.7807], ["O", 0.347, 0.9901, 0.6974], ["O", 0.216, 0.2186, 0.6997], ["O", 0.7257, 0.625, 0.7441], ["Ti", 0.6557, 0.655, 0.9396], ["Ti", 0.0994, 0.1386, 0.7606], ["O", 0.0105, 0.0303, 0.9589], ["O", 0.2689, 0.3173, 0.7466], ["O", 0.6961, 0.5292, 0.9121], ["O", 0.0326, 0.8872, 0.8778], ["O", 0.2518, 0.4509, 0.8664], ["Ti", 0.6687, 0.7299, 0.832], ["Ti", 0.3041, 0.3458, 0.6684], ["B", 0.3212, 0.4089, 0.8853], ["Ti", 0.0104, 0.8756, 0.8006], ["O", 0.5227, 0.9989, 0.962], ["Ti", 0.5908, 0.208, 0.8302], ["O", 0.2636, 0.7118, 0.8497], ["O", 0.2185, 0.0703, 0.7532], ["O", 0.5233, 0.5325, 0.9618], ["B", 0.1701, 0.6645, 0.7615], ["O", 0.0794, 0.9027, 0.7108], ["O", 0.3104, 0.505, 0.6878], ["B", 0.3111, 0.3015, 0.7195], ["O", 0.6709, 0.3053, 0.9605], ["O", 0.1325, 0.3215, 0.9597], ["B", 0.5768, 0.8913, 0.7132], ["O", 0.5553, 0.6894, 0.9128], ["O", 0.3011, 0.1945, 0.9605], ["O", 0.8742, 0.8764, 0.6944], ["B", 0.9752, 0.9356, 0.7152], ["Ti", 0.5622, 0.8339, 0.894], ["Ti", 0.177, 0.1959, 0.9365], ["O", 0.5625, 0.8714, 0.743], ["O", 0.97, 0.4699, 0.9602], ["Ti", 0.8853, 0.6166, 0.7434], ["O", 0.4529, 0.4428, 0.8776], ["Ti", 0.5533, 0.555, 0.7303], ["O", 0.5785, 0.2342, 0.7086], ["O", 0.3526, 0.713, 0.6471], ["O", 0.5993, 0.817, 0.8559], ["Ti", 0.4768, 0.3908, 0.8004], ["O", 0.7908, 0.4248, 0.7519], ["O", 0.5865, 0.6701, 0.7013], ["O", 0.972, 0.7722, 0.7686], ["O", 0.3937, 0.8155, 0.9046], ["O", 0.1618, 0.8461, 0.6505], ["O", 0.8428, 0.8262, 0.9183], ["O", 0.2255, 0.7943, 0.7503], ["O", 0.4344, 0.5856, 0.7549], ["Ti", 0.2569, 0.9551, 0.7326], ["O", 0.4924, 0.0415, 0.8502], ["Ti", 0.9979, 0.3313, 0.9326], ["O", 0.7539, 0.1939, 0.7462], ["Ti", 0.6177, 0.2488, 0.7461], ["O", 0.9683, 0.02, 0.7358], ["O", 0.4201, 0.8996, 0.7951], ["Ti", 0.1596, 0.5428, 0.8723], ["O", 0.8211, 0.1499, 0.9601], ["O", 0.8482, 0.815, 0.8199], ["O", 0.5375, 0.3627, 0.7662], ["O", 0.7757, 0.3352, 0.8326], ["O", 0.3572, 0.7007, 0.9615], ["B", 0.1692, 0.9719, 0.8835], ["Ti", 0.674, 0.1662, 0.9394], ["O", 0.3089, 0.3991, 0.8013], ["Ti", 0.7939, 0.9713, 0.6691], ["O", 0.3642, 0.2085, 0.6516], ["Ti", 0.467, 0.7638, 0.7734], ["O", 0.0532, 0.0589, 0.7952], ["O", 0.8254, 0.5278, 0.8628], ["O", 0.1059, 0.4787, 0.9093], ["O", 0.699, 0.9835, 0.7006], ["O", 0.8633, 0.6866, 0.6484], ["O", 0.6412, 0.2963, 0.6494], ["O", 0.2166, 0.8499, 0.9584], ["O", 0.7143, 0.8327, 0.962], ["O", 0.5179, 0.1059, 0.9138], ["Ti", 0.6311, 0.4867, 0.8731], ["O", 0.9771, 0.3844, 0.7101], ["Ti", 0.9899, 0.8318, 0.6674], ["Ti", 0.8865, 0.7271, 0.8919], ["O", 0.0361, 0.5646, 0.7573], ["O", 0.9841, 0.1636, 0.9176], ["O", 0.9655, 0.6406, 0.9135], ["O", 0.0581, 0.314, 0.7662]]}, "definitions": "The barrier for holes is the channel's valence edge less the insulator's, and that for electrons is the insulator's conduction edge less the channel's. By our own rule, the glass's valence edge passes over one filled level for every 20 anions, which in oxides usually puts it 0.2 to 0.7 eV under the highest, and with nitrogen can put it further. Its conduction edge passes over up to as many empty levels that are spread over fewer than ten atoms.", "run_times": ["r²SCAN and HSE06 on the channel's crystal (4 atoms): 11 s on 16 vCPUs (Intel Xeon).", "melt, quench and vibrations of the glass with PET-MAD, 6 runs (116 atoms): 1,890 to 2,376 s each on 4 vCPUs (AMD EPYC).", "r²SCAN relaxation of the glass in the DFT code, 6 runs (116 atoms): 326 to 930 s each on 16 vCPUs (AMD EPYC, Intel Xeon).", "levels of the glass in the DFT code, once with HSE06 and twice with dielectric-dependent PBE0, 6 runs (116 atoms): 415 to 1,456 s each on 16 vCPUs (AMD EPYC, Intel Xeon).", "melt and quench of the insulator on the channel with PET-MAD, 10 runs (293 atoms): 709 to 2,145 s each on 16 vCPUs (AMD EPYC, Intel Xeon).", "r²SCAN relaxation of the stack in the DFT code, 10 runs (383 atoms): 518 to 871 s each on 16 vCPUs (AMD EPYC, Intel Xeon)."]}